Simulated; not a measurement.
{"material": "amorphous Al₀.₆Zr₀.₄O₁.₄₆N₀.₁₆ on GaN", "family": "amorphous insulators on GaN and silicon carbide", "design": {"channel": "GaN", "host": "Al", "guest": "Zr", "share": 0.4, "nitrogen": 0.1}, "what": "one periodic stack of amorphous Al₀.₆Zr₀.₄O₁.₄₆N₀.₁₆ and GaN(0001), with two interfaces", "formula": "Al27Ga120Zr18H18N127O75", "method": "Quenched from the melt with the learned potential PET-MAD, and partly relaxed in r²SCAN with the channel's inner planes held. The barriers use this stack's line-up, HSE06 edges for the channel, and dielectric-dependent PBE0 edges for the vibrating glass. The channel is two mirrored halves, whose backs are capped with hydrogen and face each other across a gap.", "check_against_measurements": {"summary": "Barriers for holes were compared with 18 photoemission values from three groups, mostly of simple oxides on GaN. A change of insulator within one group's values was 0.63 eV off, against 1.03 eV for predicting no change, but among the metal oxides alone it was hardly better than predicting no change. Barriers for electrons failed the same check (1.6 eV off, no better than no change), and oxynitrides, the interface's own dipole and the other properties are unchecked.", "properties": {"barrier for holes": {"bar": "missed, with an error in a change of 0.63 eV, where 0.5 was allowed and predicting no change gives 1.03", "least_change_taken_as_resolved": "0.65 eV"}}, "failed": {"barrier for electrons": "an error in a change of 1.63 eV, against a bar of 0.50 and 1.60 for predicting no change"}}, "known_limit": "Against 12 measured cases on GaN and SiC, ten of this method's conduction edges were within about 0.8 eV, as often high as low. MgO's was about 3 eV too low, and that of an oxide of Al and Ti 1.5 eV too high. So a change in the barrier for electrons between insulators was no better than predicting none.", "caveats": ["By our own rule, a cell is partly crystallised if its cations' strongest Bragg peak is over half a perfect crystal's. Glassy ones have 0.15 to 0.4 of it, and some lie between.", "The hybrid's gaps of these glasses can miss those of real films by about 2 eV either way. Silica's is 9.9 eV against a measured 8.9 (Afanas'ev and Stesmans, 2000), and MgO's barriers on GaN are 2.3 eV for holes and 0.1 for electrons, against a measured 1.2 and 2.8 (Supardan and colleagues, 2019)."], "against_photoemission": "This very pair wasn't compared. In the check's Al₂O₃ on GaN, the insulator's conduction edge over the channel's valence edge is 0.13 eV above the median of 3 series of measurements (whose values span 0.8 eV), and the barrier for holes is within 0.1 eV of the median of 2 series of measurements (whose values span 0.8 eV). In the check's Al₀.₆₄Ti₀.₃₆O₁.₆₈ on GaN, the insulator's conduction edge over the channel's valence edge is 1.55 eV above one group's measured value, and the barrier for holes is 0.66 eV above one group's measured value. Nitrogen moves the valence edge, and this design may miss by another amount.", "quench_ps": 13.8, "partly_crystallised": false, "strongest_bragg_peak_of_the_cations": 0.203, "barriers_ev": {"electrons": 1.832, "holes": 0.767}, "r2scan_gap_at_one_k_point_ev": 2.207, "largest_force_left_ev_angstrom": 0.128, "structure_from_learned_potential": {"lattice_angstrom": [[9.567, 5.524, 0.0], [-9.567, 5.524, 0.0], [0.0, 0.0, 46.141]], "sites_fractional": [["Ga", 0.0035, 0.4942, 0.6055], ["Ga", 0.173, 0.8329, 0.6076], ["Ga", 0.0059, 0.0043, 0.6076], ["Ga", 0.168, 0.3357, 0.6085], ["Ga", 0.339, 0.6668, 0.6111], ["Ga", 0.3378, 0.1649, 0.6078], ["Ga", 0.5098, 0.5019, 0.609], ["Ga", 0.6741, 0.8298, 0.6072], ["Ga", 0.5076, 0.0008, 0.6082], ["Ga", 0.6716, 0.3295, 0.6098], ["Ga", 0.8466, 0.6636, 0.6071], ["Ga", 0.8332, 0.1563, 0.6067], ["N", 0.1721, 0.665, 0.594], ["N", 0.3388, 0.9982, 0.5943], ["N", 0.1724, 0.171, 0.594], ["N", 0.3395, 0.5011, 0.5961], ["N", 0.5061, 0.8317, 0.5951], ["N", 0.5061, 0.333, 0.5954], ["N", 0.6771, 0.6638, 0.5938], ["N", 0.8378, 0.9952, 0.5925], ["N", 0.6705, 0.1648, 0.5937], ["N", 0.8359, 0.4945, 0.5937], ["N", 0.0079, 0.8364, 0.5949], ["N", 0.9994, 0.3258, 0.5937], ["Ga", 0.1683, 0.667, 0.5519], ["Ga", 0.3341, 0.9998, 0.5519], ["Ga", 0.1674, 0.1676, 0.5519], ["Ga", 0.3344, 0.5008, 0.5528], ["Ga", 0.5004, 0.8329, 0.5525], ["Ga", 0.5012, 0.3336, 0.5525], ["Ga", 0.6679, 0.6662, 0.5518], ["Ga", 0.8337, 0.9992, 0.5511], ["Ga", 0.6668, 0.1665, 0.5518], ["Ga", 0.8328, 0.4987, 0.5515], ["Ga", 0.001, 0.8341, 0.5519], ["Ga", 0.9999, 0.3318, 0.5514], ["N", 0.0, 0.5, 0.5379], ["N", 0.1667, 0.8333, 0.5379], ["N", 0.0, 0.0, 0.5379], ["N", 0.1667, 0.3333, 0.5379], ["N", 0.3333, 0.6667, 0.5379], ["N", 0.3333, 0.1667, 0.5379], ["N", 0.5, 0.5, 0.5379], ["N", 0.6667, 0.8333, 0.5379], ["N", 0.5, 0.0, 0.5379], ["N", 0.6667, 0.3333, 0.5379], ["N", 0.8333, 0.6667, 0.5379], ["N", 0.8333, 0.1667, 0.5379], ["Ga", 0.0, 0.5, 0.4955], ["Ga", 0.1667, 0.8333, 0.4955], ["Ga", 0.0, 0.0, 0.4955], ["Ga", 0.1667, 0.3333, 0.4955], ["Ga", 0.3333, 0.6667, 0.4955], ["Ga", 0.3333, 0.1667, 0.4955], ["Ga", 0.5, 0.5, 0.4955], ["Ga", 0.6667, 0.8333, 0.4955], ["Ga", 0.5, 0.0, 0.4955], ["Ga", 0.6667, 0.3333, 0.4955], ["Ga", 0.8333, 0.6667, 0.4955], ["Ga", 0.8333, 0.1667, 0.4955], ["N", 0.1667, 0.6667, 0.4816], ["N", 0.3333, 1.0, 0.4816], ["N", 0.1667, 0.1667, 0.4816], ["N", 0.3333, 0.5, 0.4816], ["N", 0.5, 0.8333, 0.4816], ["N", 0.5, 0.3333, 0.4816], ["N", 0.6667, 0.6667, 0.4816], ["N", 0.8333, 1.0, 0.4816], ["N", 0.6667, 0.1667, 0.4816], ["N", 0.8333, 0.5, 0.4816], ["N", 0.0, 0.8333, 0.4816], ["N", 1.0, 0.3333, 0.4816], ["Ga", 0.1667, 0.6667, 0.4392], ["Ga", 0.3333, 1.0, 0.4392], ["Ga", 0.1667, 0.1667, 0.4392], ["Ga", 0.3333, 0.5, 0.4392], ["Ga", 0.5, 0.8333, 0.4392], ["Ga", 0.5, 0.3333, 0.4392], ["Ga", 0.6667, 0.6667, 0.4392], ["Ga", 0.8333, 1.0, 0.4392], ["Ga", 0.6667, 0.1667, 0.4392], ["Ga", 0.8333, 0.5, 0.4392], ["Ga", 0.0, 0.8333, 0.4392], ["Ga", 1.0, 0.3333, 0.4392], ["N", 0.0, 0.5, 0.4253], ["N", 0.1667, 0.8333, 0.4253], ["N", 0.0, 0.0, 0.4253], ["N", 0.1667, 0.3333, 0.4253], ["N", 0.3333, 0.6667, 0.4253], ["N", 0.3333, 0.1667, 0.4253], ["N", 0.5, 0.5, 0.4253], ["N", 0.6667, 0.8333, 0.4253], ["N", 0.5, 0.0, 0.4253], ["N", 0.6667, 0.3333, 0.4253], ["N", 0.8333, 0.6667, 0.4253], ["N", 0.8333, 0.1667, 0.4253], ["Ga", 0.0, 0.5, 0.3829], ["Ga", 0.1667, 0.8333, 0.3829], ["Ga", 0.0, 0.0, 0.3829], ["Ga", 0.1667, 0.3333, 0.3829], ["Ga", 0.3333, 0.6667, 0.3829], ["Ga", 0.3333, 0.1667, 0.3829], ["Ga", 0.5, 0.5, 0.3829], ["Ga", 0.6667, 0.8333, 0.3829], ["Ga", 0.5, 0.0, 0.3829], ["Ga", 0.6667, 0.3333, 0.3829], ["Ga", 0.8333, 0.6667, 0.3829], ["Ga", 0.8333, 0.1667, 0.3829], ["N", 0.1667, 0.6667, 0.3691], ["N", 0.3333, 1.0, 0.3691], ["N", 0.1667, 0.1667, 0.3691], ["N", 0.3333, 0.5, 0.3691], ["N", 0.5, 0.8333, 0.3691], ["N", 0.5, 0.3333, 0.3691], ["N", 0.6667, 0.6667, 0.3691], ["N", 0.8333, 1.0, 0.3691], ["N", 0.6667, 0.1667, 0.3691], ["N", 0.8333, 0.5, 0.3691], ["N", 0.0, 0.8333, 0.3691], ["N", 1.0, 0.3333, 0.3691], ["H", 0.3333, 1.0, 0.347], ["H", 0.1667, 0.1667, 0.347], ["H", 0.3333, 0.5, 0.347], ["H", 0.5, 0.8333, 0.347], ["H", 0.6667, 0.6667, 0.347], ["H", 0.6667, 0.1667, 0.347], ["H", 0.8333, 0.5, 0.347], ["H", 0.0, 0.8333, 0.347], ["H", 1.0, 0.3333, 0.347], ["Ga", 0.0024, 0.5009, 0.0001], ["Ga", 0.163, 0.8308, 0.9995], ["Ga", 0.0008, 0.9999, 0.0076], ["Ga", 0.17, 0.3368, 0.9974], ["Ga", 0.3317, 0.6658, 0.9988], ["Ga", 0.3381, 0.1677, 0.001], ["Ga", 0.5023, 0.5013, 0.0013], ["Ga", 0.6652, 0.8334, 0.0012], ["Ga", 0.5023, 0.9987, 0.999], ["Ga", 0.6685, 0.3347, 0.0004], ["Ga", 0.8311, 0.6696, 0.9978], ["Ga", 0.8342, 0.1687, 0.0002], ["N", 0.1647, 0.6669, 0.0142], ["N", 0.3339, 0.9976, 0.0129], ["N", 0.1694, 0.1684, 0.0133], ["N", 0.3346, 0.5004, 0.0142], ["N", 0.4977, 0.8331, 0.0138], ["N", 0.5036, 0.3346, 0.0149], ["N", 0.6676, 0.6691, 0.0145], ["N", 0.8341, 0.0024, 0.0142], ["N", 0.6666, 0.1663, 0.0143], ["N", 0.835, 0.5038, 0.0125], ["N", 0.996, 0.8317, 0.0152], ["N", 0.002, 0.3326, 0.0137], ["Ga", 0.1667, 0.6665, 0.0561], ["Ga", 0.3336, 0.9991, 0.0557], ["Ga", 0.169, 0.1695, 0.0567], ["Ga", 0.3336, 0.5006, 0.0559], ["Ga", 0.4986, 0.8329, 0.056], ["Ga", 0.5012, 0.3341, 0.0567], ["Ga", 0.6671, 0.6667, 0.0563], ["Ga", 0.8318, 0.0004, 0.0572], ["Ga", 0.6662, 0.1664, 0.0563], ["Ga", 0.8338, 0.5008, 0.0555], ["Ga", 0.9992, 0.831, 0.0572], ["Ga", 0.0008, 0.3334, 0.0559], ["N", 0.0, 0.5, 0.0702], ["N", 0.1667, 0.8333, 0.0702], ["N", 0.0, 0.0, 0.0702], ["N", 0.1667, 0.3333, 0.0702], ["N", 0.3333, 0.6667, 0.0702], ["N", 0.3333, 0.1667, 0.0702], ["N", 0.5, 0.5, 0.0702], ["N", 0.6667, 0.8333, 0.0702], ["N", 0.5, 0.0, 0.0702], ["N", 0.6667, 0.3333, 0.0702], ["N", 0.8333, 0.6667, 0.0702], ["N", 0.8333, 0.1667, 0.0702], ["Ga", 0.0, 0.5, 0.1126], ["Ga", 0.1667, 0.8333, 0.1126], ["Ga", 0.0, 0.0, 0.1126], ["Ga", 0.1667, 0.3333, 0.1126], ["Ga", 0.3333, 0.6667, 0.1126], ["Ga", 0.3333, 0.1667, 0.1126], ["Ga", 0.5, 0.5, 0.1126], ["Ga", 0.6667, 0.8333, 0.1126], ["Ga", 0.5, 0.0, 0.1126], ["Ga", 0.6667, 0.3333, 0.1126], ["Ga", 0.8333, 0.6667, 0.1126], ["Ga", 0.8333, 0.1667, 0.1126], ["N", 0.1667, 0.6667, 0.1264], ["N", 0.3333, 1.0, 0.1264], ["N", 0.1667, 0.1667, 0.1264], ["N", 0.3333, 0.5, 0.1264], ["N", 0.5, 0.8333, 0.1264], ["N", 0.5, 0.3333, 0.1264], ["N", 0.6667, 0.6667, 0.1264], ["N", 0.8333, 1.0, 0.1264], ["N", 0.6667, 0.1667, 0.1264], ["N", 0.8333, 0.5, 0.1264], ["N", 0.0, 0.8333, 0.1264], ["N", 1.0, 0.3333, 0.1264], ["Ga", 0.1667, 0.6667, 0.1689], ["Ga", 0.3333, 1.0, 0.1689], ["Ga", 0.1667, 0.1667, 0.1689], ["Ga", 0.3333, 0.5, 0.1689], ["Ga", 0.5, 0.8333, 0.1689], ["Ga", 0.5, 0.3333, 0.1689], ["Ga", 0.6667, 0.6667, 0.1689], ["Ga", 0.8333, 1.0, 0.1689], ["Ga", 0.6667, 0.1667, 0.1689], ["Ga", 0.8333, 0.5, 0.1689], ["Ga", 0.0, 0.8333, 0.1689], ["Ga", 1.0, 0.3333, 0.1689], ["N", 0.0, 0.5, 0.1827], ["N", 0.1667, 0.8333, 0.1827], ["N", 0.0, 0.0, 0.1827], ["N", 0.1667, 0.3333, 0.1827], ["N", 0.3333, 0.6667, 0.1827], ["N", 0.3333, 0.1667, 0.1827], ["N", 0.5, 0.5, 0.1827], ["N", 0.6667, 0.8333, 0.1827], ["N", 0.5, 0.0, 0.1827], ["N", 0.6667, 0.3333, 0.1827], ["N", 0.8333, 0.6667, 0.1827], ["N", 0.8333, 0.1667, 0.1827], ["Ga", 0.0, 0.5, 0.2252], ["Ga", 0.1667, 0.8333, 0.2252], ["Ga", 0.0, 0.0, 0.2252], ["Ga", 0.1667, 0.3333, 0.2252], ["Ga", 0.3333, 0.6667, 0.2252], ["Ga", 0.3333, 0.1667, 0.2252], ["Ga", 0.5, 0.5, 0.2252], ["Ga", 0.6667, 0.8333, 0.2252], ["Ga", 0.5, 0.0, 0.2252], ["Ga", 0.6667, 0.3333, 0.2252], ["Ga", 0.8333, 0.6667, 0.2252], ["Ga", 0.8333, 0.1667, 0.2252], ["N", 0.1667, 0.6667, 0.239], ["N", 0.3333, 1.0, 0.239], ["N", 0.1667, 0.1667, 0.239], ["N", 0.3333, 0.5, 0.239], ["N", 0.5, 0.8333, 0.239], ["N", 0.5, 0.3333, 0.239], ["N", 0.6667, 0.6667, 0.239], ["N", 0.8333, 1.0, 0.239], ["N", 0.6667, 0.1667, 0.239], ["N", 0.8333, 0.5, 0.239], ["N", 0.0, 0.8333, 0.239], ["N", 1.0, 0.3333, 0.239], ["H", 0.3333, 1.0, 0.2611], ["H", 0.1667, 0.1667, 0.2611], ["H", 0.3333, 0.5, 0.2611], ["H", 0.5, 0.8333, 0.2611], ["H", 0.6667, 0.6667, 0.2611], ["H", 0.6667, 0.1667, 0.2611], ["H", 0.8333, 0.5, 0.2611], ["H", 0.0, 0.8333, 0.2611], ["H", 1.0, 0.3333, 0.2611], ["O", 0.1577, 0.9676, 0.9101], ["N", 0.4115, 0.9424, 0.7658], ["O", 0.5833, 0.06, 0.7108], ["O", 0.3465, 0.6938, 0.6507], ["Al", 0.0361, 0.6495, 0.6625], ["O", 0.3779, 0.1951, 0.9619], ["O", 0.9556, 0.3775, 0.7495], ["O", 0.0924, 0.0868, 0.7043], ["Al", 0.2998, 0.7596, 0.776], ["O", 0.1779, 0.8115, 0.6489], ["O", 0.2757, 0.2477, 0.8969], ["O", 0.9254, 0.0204, 0.8077], ["O", 0.699, 0.6433, 0.894], ["O", 0.7972, 0.0979, 0.6456], ["Al", 0.6469, 0.1039, 0.8295], ["Zr", 0.4863, 0.6295, 0.7532], ["Zr", 0.0241, 0.5838, 0.737], ["Al", 0.6788, 0.9858, 0.7275], ["Al", 0.4106, 0.9748, 0.7254], ["Al", 0.5133, 0.171, 0.9459], ["Zr", 0.9579, 0.2118, 0.7251], ["O", 0.896, 0.8473, 0.8607], ["Al", 0.8441, 0.9715, 0.6659], ["O", 0.8071, 0.0386, 0.6994], ["Zr", 0.1919, 0.1937, 0.6687], ["O", 0.8399, 0.4766, 0.786], ["O", 0.3469, 0.0536, 0.8616], ["O", 0.5695, 0.7953, 0.9107], ["Zr", 0.6438, 0.677, 0.9338], ["O", 0.0849, 0.5394, 0.8369], ["Zr", 0.1225, 0.0113, 0.7406], ["O", 0.5959, 0.7647, 0.7948], ["O", 0.111, 0.8231, 0.9626], ["Al", 0.0648, 0.4179, 0.6741], ["N", 0.1895, 0.3529, 0.957], ["Zr", 0.8284, 0.7337, 0.7229], ["O", 0.9506, 0.3016, 0.865], ["O", 0.6297, 0.2856, 0.7605], ["O", 0.5547, 0.7428, 0.8565], ["Al", 0.7159, 0.4726, 0.7606], ["O", 0.6631, 0.8511, 0.9619], ["O", 0.6395, 0.8193, 0.7373], ["Al", 0.3026, 0.6609, 0.7059], ["O", 0.9048, 0.9112, 0.7488], ["O", 0.4295, 0.5273, 0.9142], ["Al", 0.6739, 0.9961, 0.9423], ["O", 0.9666, 0.6637, 0.9004], ["O", 0.5227, 0.5014, 0.9617], ["N", 0.2233, 0.1014, 0.7879], ["O", 0.558, 0.5398, 0.6479], ["O", 0.9946, 0.4638, 0.9598], ["O", 0.2935, 0.4784, 0.8556], ["Zr", 0.8016, 0.8411, 0.7859], ["Zr", 0.9622, 0.1956, 0.8296], ["O", 0.7979, 0.2082, 0.8066], ["Al", 0.8479, 0.676, 0.8741], ["O", 0.3295, 0.0763, 0.7313], ["O", 0.8143, 0.6897, 0.9587], ["O", 0.335, 0.67, 0.8063], ["Al", 0.2867, 0.3118, 0.8608], ["Al", 0.5019, 0.2148, 0.8497], ["O", 0.6499, 0.2012, 0.8615], ["O", 0.7366, 0.0556, 0.9068], ["O", 0.1165, 0.6754, 0.7767], ["N", 0.1093, 0.5902, 0.6959], ["Al", 0.3249, 0.8907, 0.849], ["Zr", 0.3469, 0.3483, 0.9367], ["O", 0.6814, 0.3006, 0.6488], ["O", 0.1399, 0.3561, 0.7043], ["Al", 0.4938, 0.5062, 0.6838], ["O", 0.6784, 0.3134, 0.9596], ["Al", 0.3498, 0.8478, 0.6609], ["O", 0.7164, 0.8208, 0.6457], ["Al", 0.2177, 0.5099, 0.8244], ["Al", 0.8363, 0.3254, 0.9451], ["O", 0.8288, 0.5398, 0.7299], ["Al", 0.1672, 0.5034, 0.9448], ["Zr", 0.9992, 0.8177, 0.9294], ["O", 0.8141, 0.162, 0.9597], ["O", 0.4997, 0.9993, 0.6491], ["Zr", 0.3924, 0.6526, 0.8875], ["O", 0.1513, 0.3436, 0.6494], ["O", 0.8947, 0.2997, 0.6897], ["O", 0.1235, 0.1637, 0.8463], ["O", 0.8603, 0.8342, 0.686], ["O", 0.7667, 0.0494, 0.8516], ["O", 0.8462, 0.8761, 0.9192], ["O", 0.0142, 0.4974, 0.6452], ["Al", 0.3068, 0.1013, 0.8961], ["O", 0.874, 0.5635, 0.8514], ["O", 0.6829, 0.6171, 0.7607], ["Zr", 0.745, 0.8827, 0.8816], ["O", 0.3093, 0.6654, 0.746], ["O", 0.1449, 0.3479, 0.8053], ["O", 0.3107, 0.1487, 0.6467], ["O", 0.5283, 0.1656, 0.8144], ["O", 0.2983, 0.6542, 0.9607], ["O", 0.7787, 0.1224, 0.7521], ["Zr", 0.6994, 0.1664, 0.672], ["Al", 0.2189, 0.2733, 0.7801], ["N", 0.3642, 0.4132, 0.7596], ["N", 0.929, 0.7831, 0.8038], ["Zr", 0.4257, 0.1285, 0.7762], ["O", 0.3501, 0.8399, 0.6994], ["O", 0.4739, 0.1799, 0.9109], ["O", 0.0075, 0.0401, 0.6471], ["O", 0.369, 0.3321, 0.6938], ["O", 0.3039, 0.7599, 0.8726], ["O", 0.0918, 0.1922, 0.7527], ["O", 0.8462, 0.3482, 0.9076], ["Al", 0.7951, 0.2802, 0.7714], ["O", 0.491, 0.9299, 0.8307], ["Zr", 0.0825, 0.9694, 0.8235], ["Al", 0.7824, 0.1968, 0.8829], ["Al", 0.2991, 0.3931, 0.7216], ["O", 0.1637, 0.5321, 0.9069], ["O", 0.6676, 0.5901, 0.696], ["Zr", 0.9819, 0.6331, 0.8125], ["Zr", 0.0077, 0.509, 0.8799], ["Al", 0.5031, 0.7788, 0.8234], ["O", 0.4407, 0.3282, 0.8481], ["Al", 0.7395, 0.6842, 0.6625], ["N", 0.4133, 0.5798, 0.7082], ["O", 0.5311, 0.0237, 0.9577], ["O", 0.878, 0.6554, 0.6487], ["O", 0.0419, 0.796, 0.7294], ["O", 0.1696, 0.8384, 0.8287]]}, "structure_after_r2scan": {"lattice_angstrom": [[9.567, 5.524, 0.0], [-9.567, 5.524, 0.0], [0.0, 0.0, 46.141]], "sites_fractional": [["Ga", 0.0009, 0.4956, 0.6059], ["Ga", 0.1694, 0.833, 0.6076], ["Ga", 0.0028, 0.0053, 0.6078], ["Ga", 0.1645, 0.3363, 0.6088], ["Ga", 0.3363, 0.668, 0.6104], ["Ga", 0.334, 0.1656, 0.6081], ["Ga", 0.5062, 0.5026, 0.6091], ["Ga", 0.6715, 0.8307, 0.6069], ["Ga", 0.5042, 0.0009, 0.6081], ["Ga", 0.6687, 0.3301, 0.6094], ["Ga", 0.8423, 0.6642, 0.6072], ["Ga", 0.8297, 0.1568, 0.6068], ["N", 0.169, 0.6657, 0.5938], ["N", 0.3354, 0.999, 0.5944], ["N", 0.1691, 0.1717, 0.5941], ["N", 0.3363, 0.5013, 0.596], ["N", 0.5042, 0.8327, 0.5948], ["N", 0.5029, 0.3335, 0.5954], ["N", 0.6738, 0.6641, 0.5937], ["N", 0.8355, 0.9964, 0.5924], ["N", 0.6674, 0.1649, 0.5936], ["N", 0.8338, 0.4959, 0.5938], ["N", 0.0046, 0.8369, 0.595], ["N", 0.9964, 0.327, 0.5939], ["Ga", 0.1679, 0.667, 0.5519], ["Ga", 0.3338, 1.0, 0.552], ["Ga", 0.167, 0.1678, 0.552], ["Ga", 0.3339, 0.5006, 0.5528], ["Ga", 0.5003, 0.8332, 0.5524], ["Ga", 0.5008, 0.3337, 0.5527], ["Ga", 0.6676, 0.6662, 0.5518], ["Ga", 0.8336, 0.9995, 0.5511], ["Ga", 0.6665, 0.1665, 0.5518], ["Ga", 0.8326, 0.4989, 0.5517], ["Ga", 0.0007, 0.8343, 0.5521], ["Ga", 0.9996, 0.3319, 0.5516], ["N", 0.0, 0.5, 0.5379], ["N", 0.1667, 0.8333, 0.5379], ["N", 0.0, 0.0, 0.5379], ["N", 0.1667, 0.3333, 0.5379], ["N", 0.3333, 0.6667, 0.5379], ["N", 0.3333, 0.1667, 0.5379], ["N", 0.5, 0.5, 0.5379], ["N", 0.6667, 0.8333, 0.5379], ["N", 0.5, 0.0, 0.5379], ["N", 0.6667, 0.3333, 0.5379], ["N", 0.8333, 0.6667, 0.5379], ["N", 0.8333, 0.1667, 0.5379], ["Ga", 0.0, 0.5, 0.4955], ["Ga", 0.1667, 0.8333, 0.4955], ["Ga", 0.0, 0.0, 0.4955], ["Ga", 0.1667, 0.3333, 0.4955], ["Ga", 0.3333, 0.6667, 0.4955], ["Ga", 0.3333, 0.1667, 0.4955], ["Ga", 0.5, 0.5, 0.4955], ["Ga", 0.6667, 0.8333, 0.4955], ["Ga", 0.5, 0.0, 0.4955], ["Ga", 0.6667, 0.3333, 0.4955], ["Ga", 0.8333, 0.6667, 0.4955], ["Ga", 0.8333, 0.1667, 0.4955], ["N", 0.1667, 0.6667, 0.4816], ["N", 0.3333, 1.0, 0.4816], ["N", 0.1667, 0.1667, 0.4816], ["N", 0.3333, 0.5, 0.4816], ["N", 0.5, 0.8333, 0.4816], ["N", 0.5, 0.3333, 0.4816], ["N", 0.6667, 0.6667, 0.4816], ["N", 0.8333, 1.0, 0.4816], ["N", 0.6667, 0.1667, 0.4816], ["N", 0.8333, 0.5, 0.4816], ["N", 0.0, 0.8333, 0.4816], ["N", 1.0, 0.3333, 0.4816], ["Ga", 0.1667, 0.6667, 0.4392], ["Ga", 0.3333, 1.0, 0.4392], ["Ga", 0.1667, 0.1667, 0.4392], ["Ga", 0.3333, 0.5, 0.4392], ["Ga", 0.5, 0.8333, 0.4392], ["Ga", 0.5, 0.3333, 0.4392], ["Ga", 0.6667, 0.6667, 0.4392], ["Ga", 0.8333, 1.0, 0.4392], ["Ga", 0.6667, 0.1667, 0.4392], ["Ga", 0.8333, 0.5, 0.4392], ["Ga", 0.0, 0.8333, 0.4392], ["Ga", 1.0, 0.3333, 0.4392], ["N", 0.0, 0.5, 0.4253], ["N", 0.1667, 0.8333, 0.4253], ["N", 0.0, 0.0, 0.4253], ["N", 0.1667, 0.3333, 0.4253], ["N", 0.3333, 0.6667, 0.4253], ["N", 0.3333, 0.1667, 0.4253], ["N", 0.5, 0.5, 0.4253], ["N", 0.6667, 0.8333, 0.4253], ["N", 0.5, 0.0, 0.4253], ["N", 0.6667, 0.3333, 0.4253], ["N", 0.8333, 0.6667, 0.4253], ["N", 0.8333, 0.1667, 0.4253], ["Ga", 0.0, 0.5, 0.3829], ["Ga", 0.1667, 0.8333, 0.3829], ["Ga", 0.0, 0.0, 0.3829], ["Ga", 0.1667, 0.3333, 0.3829], ["Ga", 0.3333, 0.6667, 0.3829], ["Ga", 0.3333, 0.1667, 0.3829], ["Ga", 0.5, 0.5, 0.3829], ["Ga", 0.6667, 0.8333, 0.3829], ["Ga", 0.5, 0.0, 0.3829], ["Ga", 0.6667, 0.3333, 0.3829], ["Ga", 0.8333, 0.6667, 0.3829], ["Ga", 0.8333, 0.1667, 0.3829], ["N", 0.1667, 0.6667, 0.3691], ["N", 0.3333, 1.0, 0.3691], ["N", 0.1667, 0.1667, 0.3691], ["N", 0.3333, 0.5, 0.3691], ["N", 0.5, 0.8333, 0.3691], ["N", 0.5, 0.3333, 0.3691], ["N", 0.6667, 0.6667, 0.3691], ["N", 0.8333, 1.0, 0.3691], ["N", 0.6667, 0.1667, 0.3691], ["N", 0.8333, 0.5, 0.3691], ["N", 0.0, 0.8333, 0.3691], ["N", 1.0, 0.3333, 0.3691], ["H", 0.3333, 1.0, 0.347], ["H", 0.1667, 0.1667, 0.347], ["H", 0.3333, 0.5, 0.347], ["H", 0.5, 0.8333, 0.347], ["H", 0.6667, 0.6667, 0.347], ["H", 0.6667, 0.1667, 0.347], ["H", 0.8333, 0.5, 0.347], ["H", 0.0, 0.8333, 0.347], ["H", 1.0, 0.3333, 0.347], ["Ga", 0.9984, 0.5002, 0.9999], ["Ga", 0.16, 0.8318, 0.9989], ["Ga", 0.9989, 0.9999, 0.0073], ["Ga", 0.1669, 0.3376, 0.997], ["Ga", 0.3285, 0.6661, 0.9984], ["Ga", 0.3347, 0.1684, 0.001], ["Ga", 0.5001, 0.5018, 0.0012], ["Ga", 0.6625, 0.834, 0.0016], ["Ga", 0.4993, 0.9992, 0.9987], ["Ga", 0.6652, 0.3342, 0.0004], ["Ga", 0.8279, 0.6705, 0.9976], ["Ga", 0.8309, 0.1676, 0.9993], ["N", 0.1615, 0.6672, 0.0138], ["N", 0.3315, 0.9984, 0.0127], ["N", 0.1669, 0.1694, 0.0132], ["N", 0.3323, 0.5011, 0.014], ["N", 0.4944, 0.8335, 0.0137], ["N", 0.5014, 0.3351, 0.0149], ["N", 0.6652, 0.6696, 0.0146], ["N", 0.8322, 0.0029, 0.014], ["N", 0.6642, 0.1661, 0.0141], ["N", 0.8318, 0.5038, 0.0123], ["N", 0.9935, 0.8313, 0.0151], ["N", 0.9985, 0.3321, 0.0134], ["Ga", 0.1663, 0.6666, 0.0558], ["Ga", 0.3335, 0.9991, 0.0555], ["Ga", 0.1687, 0.1696, 0.0566], ["Ga", 0.3332, 0.5006, 0.0557], ["Ga", 0.4979, 0.833, 0.0559], ["Ga", 0.5011, 0.3343, 0.0566], ["Ga", 0.6669, 0.6667, 0.0563], ["Ga", 0.8316, 0.0007, 0.057], ["Ga", 0.6659, 0.1663, 0.0561], ["Ga", 0.8335, 0.5009, 0.0554], ["Ga", 0.9991, 0.8308, 0.057], ["Ga", 0.0003, 0.3332, 0.0557], ["N", 0.0, 0.5, 0.0702], ["N", 0.1667, 0.8333, 0.0702], ["N", 0.0, 0.0, 0.0702], ["N", 0.1667, 0.3333, 0.0702], ["N", 0.3333, 0.6667, 0.0702], ["N", 0.3333, 0.1667, 0.0702], ["N", 0.5, 0.5, 0.0702], ["N", 0.6667, 0.8333, 0.0702], ["N", 0.5, 0.0, 0.0702], ["N", 0.6667, 0.3333, 0.0702], ["N", 0.8333, 0.6667, 0.0702], ["N", 0.8333, 0.1667, 0.0702], ["Ga", 0.0, 0.5, 0.1126], ["Ga", 0.1667, 0.8333, 0.1126], ["Ga", 0.0, 0.0, 0.1126], ["Ga", 0.1667, 0.3333, 0.1126], ["Ga", 0.3333, 0.6667, 0.1126], ["Ga", 0.3333, 0.1667, 0.1126], ["Ga", 0.5, 0.5, 0.1126], ["Ga", 0.6667, 0.8333, 0.1126], ["Ga", 0.5, 0.0, 0.1126], ["Ga", 0.6667, 0.3333, 0.1126], ["Ga", 0.8333, 0.6667, 0.1126], ["Ga", 0.8333, 0.1667, 0.1126], ["N", 0.1667, 0.6667, 0.1264], ["N", 0.3333, 1.0, 0.1264], ["N", 0.1667, 0.1667, 0.1264], ["N", 0.3333, 0.5, 0.1264], ["N", 0.5, 0.8333, 0.1264], ["N", 0.5, 0.3333, 0.1264], ["N", 0.6667, 0.6667, 0.1264], ["N", 0.8333, 1.0, 0.1264], ["N", 0.6667, 0.1667, 0.1264], ["N", 0.8333, 0.5, 0.1264], ["N", 0.0, 0.8333, 0.1264], ["N", 1.0, 0.3333, 0.1264], ["Ga", 0.1667, 0.6667, 0.1689], ["Ga", 0.3333, 1.0, 0.1689], ["Ga", 0.1667, 0.1667, 0.1689], ["Ga", 0.3333, 0.5, 0.1689], ["Ga", 0.5, 0.8333, 0.1689], ["Ga", 0.5, 0.3333, 0.1689], ["Ga", 0.6667, 0.6667, 0.1689], ["Ga", 0.8333, 1.0, 0.1689], ["Ga", 0.6667, 0.1667, 0.1689], ["Ga", 0.8333, 0.5, 0.1689], ["Ga", 0.0, 0.8333, 0.1689], ["Ga", 1.0, 0.3333, 0.1689], ["N", 0.0, 0.5, 0.1827], ["N", 0.1667, 0.8333, 0.1827], ["N", 0.0, 0.0, 0.1827], ["N", 0.1667, 0.3333, 0.1827], ["N", 0.3333, 0.6667, 0.1827], ["N", 0.3333, 0.1667, 0.1827], ["N", 0.5, 0.5, 0.1827], ["N", 0.6667, 0.8333, 0.1827], ["N", 0.5, 0.0, 0.1827], ["N", 0.6667, 0.3333, 0.1827], ["N", 0.8333, 0.6667, 0.1827], ["N", 0.8333, 0.1667, 0.1827], ["Ga", 0.0, 0.5, 0.2252], ["Ga", 0.1667, 0.8333, 0.2252], ["Ga", 0.0, 0.0, 0.2252], ["Ga", 0.1667, 0.3333, 0.2252], ["Ga", 0.3333, 0.6667, 0.2252], ["Ga", 0.3333, 0.1667, 0.2252], ["Ga", 0.5, 0.5, 0.2252], ["Ga", 0.6667, 0.8333, 0.2252], ["Ga", 0.5, 0.0, 0.2252], ["Ga", 0.6667, 0.3333, 0.2252], ["Ga", 0.8333, 0.6667, 0.2252], ["Ga", 0.8333, 0.1667, 0.2252], ["N", 0.1667, 0.6667, 0.239], ["N", 0.3333, 1.0, 0.239], ["N", 0.1667, 0.1667, 0.239], ["N", 0.3333, 0.5, 0.239], ["N", 0.5, 0.8333, 0.239], ["N", 0.5, 0.3333, 0.239], ["N", 0.6667, 0.6667, 0.239], ["N", 0.8333, 1.0, 0.239], ["N", 0.6667, 0.1667, 0.239], ["N", 0.8333, 0.5, 0.239], ["N", 0.0, 0.8333, 0.239], ["N", 1.0, 0.3333, 0.239], ["H", 0.3333, 1.0, 0.2611], ["H", 0.1667, 0.1667, 0.2611], ["H", 0.3333, 0.5, 0.2611], ["H", 0.5, 0.8333, 0.2611], ["H", 0.6667, 0.6667, 0.2611], ["H", 0.6667, 0.1667, 0.2611], ["H", 0.8333, 0.5, 0.2611], ["H", 0.0, 0.8333, 0.2611], ["H", 1.0, 0.3333, 0.2611], ["O", 0.1466, 0.9739, 0.9086], ["N", 0.3982, 0.9476, 0.7654], ["O", 0.5705, 0.0606, 0.7104], ["O", 0.3416, 0.6957, 0.6496], ["Al", 0.0286, 0.6523, 0.6633], ["O", 0.3706, 0.1986, 0.9619], ["O", 0.9408, 0.3804, 0.749], ["O", 0.0793, 0.0943, 0.7051], ["Al", 0.2887, 0.7661, 0.777], ["O", 0.1719, 0.8116, 0.6488], ["O", 0.2709, 0.2564, 0.8964], ["O", 0.9142, 0.0284, 0.8075], ["O", 0.6888, 0.6561, 0.8937], ["O", 0.7889, 0.0972, 0.6453], ["Al", 0.6355, 0.1114, 0.8291], ["Zr", 0.4742, 0.6323, 0.7544], ["Zr", 0.0126, 0.5886, 0.7382], ["Al", 0.6657, 0.9864, 0.7273], ["Al", 0.3976, 0.978, 0.7251], ["Al", 0.504, 0.1717, 0.946], ["Zr", 0.9469, 0.2128, 0.7249], ["O", 0.8841, 0.8569, 0.8605], ["Al", 0.8376, 0.9731, 0.6661], ["O", 0.7935, 0.0375, 0.699], ["Zr", 0.1839, 0.1966, 0.6694], ["O", 0.831, 0.4858, 0.7863], ["O", 0.3391, 0.0643, 0.8613], ["O", 0.5607, 0.8093, 0.9128], ["Zr", 0.6365, 0.6839, 0.9343], ["O", 0.0751, 0.5505, 0.838], ["Zr", 0.1102, 0.0168, 0.7417], ["O", 0.5842, 0.7688, 0.796], ["O", 0.1112, 0.8355, 0.962], ["Al", 0.0565, 0.4212, 0.6748], ["N", 0.184, 0.355, 0.9564], ["Zr", 0.8177, 0.7377, 0.7235], ["O", 0.9376, 0.3097, 0.8645], ["O", 0.6205, 0.2925, 0.7603], ["O", 0.5427, 0.7527, 0.858], ["Al", 0.7063, 0.4795, 0.7612], ["O", 0.6551, 0.8517, 0.9625], ["O", 0.6282, 0.8219, 0.738], ["Al", 0.2894, 0.6628, 0.7079], ["O", 0.8921, 0.9177, 0.7487], ["O", 0.4218, 0.5364, 0.9148], ["Al", 0.6576, 0.9882, 0.9407], ["O", 0.9552, 0.6726, 0.9006], ["O", 0.5182, 0.5053, 0.9616], ["N", 0.2116, 0.1073, 0.7873], ["O", 0.5503, 0.5435, 0.648], ["O", 0.986, 0.462, 0.9596], ["O", 0.2833, 0.4872, 0.8564], ["Zr", 0.79, 0.8488, 0.7861], ["Zr", 0.9509, 0.2024, 0.8295], ["O", 0.7856, 0.213, 0.8058], ["Al", 0.8379, 0.6866, 0.8743], ["O", 0.3162, 0.0797, 0.7306], ["O", 0.8094, 0.6959, 0.9588], ["O", 0.3241, 0.6777, 0.8075], ["Al", 0.2777, 0.321, 0.8606], ["Al", 0.4917, 0.225, 0.8487], ["O", 0.6394, 0.211, 0.8607], ["O", 0.727, 0.063, 0.9061], ["O", 0.1057, 0.68, 0.7776], ["N", 0.0975, 0.5932, 0.6968], ["Al", 0.3152, 0.9, 0.8491], ["Zr", 0.3437, 0.3548, 0.9366], ["O", 0.6762, 0.3001, 0.6482], ["O", 0.1299, 0.3617, 0.705], ["Al", 0.4841, 0.5139, 0.684], ["O", 0.6702, 0.3126, 0.9595], ["Al", 0.3434, 0.8468, 0.661], ["O", 0.7136, 0.8229, 0.6453], ["Al", 0.2059, 0.5182, 0.8256], ["Al", 0.8271, 0.3229, 0.9449], ["O", 0.8181, 0.5458, 0.7302], ["Al", 0.1586, 0.5041, 0.9445], ["Zr", 0.9924, 0.827, 0.9297], ["O", 0.8041, 0.159, 0.959], ["O", 0.4926, 0.9985, 0.6487], ["Zr", 0.3805, 0.6628, 0.8891], ["O", 0.1443, 0.3447, 0.6496], ["O", 0.886, 0.2979, 0.689], ["O", 0.1147, 0.174, 0.8458], ["O", 0.8547, 0.8368, 0.6863], ["O", 0.755, 0.0575, 0.8512], ["O", 0.8375, 0.8843, 0.9195], ["O", 0.01, 0.5017, 0.6455], ["Al", 0.2985, 0.1081, 0.896], ["O", 0.8616, 0.5721, 0.8519], ["O", 0.6715, 0.6224, 0.761], ["Zr", 0.7348, 0.8914, 0.8819], ["O", 0.2977, 0.6692, 0.7474], ["O", 0.1335, 0.3582, 0.8056], ["O", 0.3034, 0.1537, 0.6468], ["O", 0.516, 0.1716, 0.8137], ["O", 0.2921, 0.6542, 0.9602], ["O", 0.7653, 0.1251, 0.7513], ["Zr", 0.6894, 0.1646, 0.6719], ["Al", 0.2071, 0.2808, 0.7805], ["N", 0.3534, 0.4162, 0.7594], ["N", 0.922, 0.7933, 0.8029], ["Zr", 0.4136, 0.1345, 0.7755], ["O", 0.3396, 0.8406, 0.6994], ["O", 0.4646, 0.1848, 0.9111], ["O", 0.0016, 0.0432, 0.6471], ["O", 0.3597, 0.339, 0.6937], ["O", 0.2975, 0.7727, 0.8733], ["O", 0.0766, 0.197, 0.7539], ["O", 0.8337, 0.3526, 0.9076], ["Al", 0.7818, 0.281, 0.7706], ["O", 0.4796, 0.9374, 0.8306], ["Zr", 0.072, 0.9775, 0.8236], ["Al", 0.7702, 0.2034, 0.8822], ["Al", 0.2895, 0.3986, 0.7217], ["O", 0.1532, 0.5378, 0.9068], ["O", 0.6575, 0.5955, 0.6962], ["Zr", 0.9707, 0.6413, 0.813], ["Zr", 0.9936, 0.5154, 0.8803], ["Al", 0.4925, 0.7859, 0.8245], ["O", 0.43, 0.338, 0.8464], ["Al", 0.7332, 0.6863, 0.6629], ["N", 0.403, 0.5853, 0.7089], ["O", 0.5202, 0.0226, 0.9571], ["O", 0.8707, 0.6566, 0.6487], ["O", 0.0317, 0.8023, 0.7304], ["O", 0.159, 0.8478, 0.8291]]}, "definitions": "The barrier for holes is the channel's valence edge less the insulator's, and that for electrons is the insulator's conduction edge less the channel's. By our own rule, the glass's valence edge passes over one filled level for every 20 anions, which in oxides usually puts it 0.2 to 0.7 eV under the highest, and with nitrogen can put it further. Its conduction edge passes over up to as many empty levels that are spread over fewer than ten atoms.", "run_times": ["r²SCAN and HSE06 on the channel's crystal (4 atoms): 11 s on 16 vCPUs (Intel Xeon).", "melt, quench and vibrations of the glass with PET-MAD, 6 runs (118 atoms): 1,166 to 4,016 s each on 4 vCPUs (AMD EPYC, Intel Xeon).", "r²SCAN relaxation of the glass in the DFT code, 6 runs (118 atoms): 136 to 766 s each on 16 vCPUs (AMD EPYC, Intel Xeon).", "levels of the glass in the DFT code, once with HSE06 and twice with dielectric-dependent PBE0, 6 runs (118 atoms): 195 to 764 s each on 16 vCPUs (AMD EPYC, Intel Xeon).", "melt and quench of the insulator on the channel with PET-MAD, 10 runs (295 atoms): 1,204 to 1,750 s each on 16 vCPUs (AMD EPYC, Intel Xeon).", "r²SCAN relaxation of the stack in the DFT code, 10 runs (385 atoms): 396 to 827 s each on 16 vCPUs (Intel Xeon)."]}